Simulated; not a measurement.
{"series": "The residual resistivity of Al6Re (space group Cmcm) as it loses its order", "what_changes": "the long-range chemical order, and lastly the lattice", "about": "These values are gathered from the members' own records, and the series may have further members that aren't given here. A pair of members is compared in the methods that have both. The methods disagree on it if two put it in opposite orders, each by more than any stated margin, and it's otherwise too close to tell if one is within that margin. Signs are counted likewise. A percentage is null where the mean size is within the margin. Agreement between methods doesn't show that they're right.", "quantities": [{"quantity": "the residual resistivity, in µΩ·cm", "methods_and_checks": ["The Kubo–Greenwood formula on plane-wave DFT in VASP, with our own extrapolation from an added scattering rate η to none, in three random supercells of about 200 sites, with their atoms at rest after relaxations by a learned potential and then PBEsol. The cells' scatter leaves a value unsure by several per cent or more, in all the methods alike, so close members' order is unsure. We didn't calculate whether a crystal would hold so much disorder. We compared about 680 of our results with about 3 defects for each 100 sites, in PBEsol, with the dilute limit by another method and program, which they needn't match exactly. In hosts with ample carriers, about 530 defects with no spin gave a median of 0.99 times that limit, with four fifths between 0.78 and 1.22 times, and all between 0.3 and 2.5. Another 70 weak scatterers, whose limit is under 5 µΩ·cm, gave 0.8 to 2.3 times, and 34 that were run with spin 0.2 to 1.9. In semimetals and other hosts with few carriers, 46 gave 0.1 to 3.3 times. That leaves out the cases that we call unresolved and ten whose guests lay in another place, and no larger amount was compared. The functionals share these errors, so their spread is no bound on them. This method narrowly passed its lab check on crystals. r²SCAN (or PBEsol, for three with moments) was off by a factor of 1.32 on average, where our limit for passing is 1.35, against the measured residual resistivities of 21 crystals with 2 to 26% of vacancies or solutes. It gave 0.6 to 1.3 times the measured value, but 3.5 times for one nitride whose perfect crystal is unstable. It put in the right order all ten pairs that differ only in amount, and whose measured values differ by over 20%. None had interstitials or exchanged atoms, and none was of NiAl, TiN, Ru, Mo, Rh or Ir."], "members": [{"member": "an order of 0.75", "note": "Even with no defects, the shaken crystal's atoms ended 0.09 Å (rms) from the sites that another functional gave, though it has no imaginary phonon in our other runs. ", "r²SCAN": 169.0, "PBEsol": 162.0, "LDA": 161.0}, {"member": "an order of 0.00", "note": "Even with no defects, the shaken crystal's atoms ended 0.09 Å (rms) from the sites that another functional gave, though it has no imaginary phonon in our other runs. In the relaxation up to 76% of a cell's atoms on sites moved by over 0.6 Å, so the lattice has partly rebuilt itself, and the name says only how it began. A cell changed its shape by 5%, which a film's surroundings might not allow. A relaxation stopped early, with forces of up to 0.13 eV/Å and pressures of up to 0.1 GPa.", "r²SCAN": 150.0, "PBEsol": 140.0, "LDA": 139.0}], "agreement": {"margin": 2.0, "all methods": {"on_each_member's_sign": {"agree": 2, "disagree": 0}, "on_each_pair's_order": {"agree": 1, "disagree": 0}}, "PBEsol against r²SCAN": {"on_each_member's_sign": {"agree": 2, "disagree": 0}, "on_each_pair's_order": {"agree": 1, "disagree": 0}, "mean_difference": -8.5, "mean_absolute_difference_as_percent_of_the_mean_size": 5.3, "mean_absolute_difference_in_changes_between_members_as_percent_of_their_mean_size": 15.8}, "LDA against r²SCAN": {"on_each_member's_sign": {"agree": 2, "disagree": 0}, "on_each_pair's_order": {"agree": 1, "disagree": 0}, "mean_difference": -9.5, "mean_absolute_difference_as_percent_of_the_mean_size": 6.0, "mean_absolute_difference_in_changes_between_members_as_percent_of_their_mean_size": 15.8}}}]}